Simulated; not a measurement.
{"material": "amorphous Ge₄₉Sb₁₈Se₃₃", "nominal_atomic_percent": {"Ge": 49.0, "Sb": 18.0, "Se": 33.0}, "how_its_cells_were_made": "A learned potential (a NEP) cooled 6 melts of about 100 atoms (starting temperature 1200 K) at 0.7 K/ps, under 0.3 GPa, and another, PET-MAD, annealed them. VASP, in r²SCAN+rVV10 without spin, then relaxed each glass's atoms and volume at 0 K. The melts were cooled under a load, which was chosen to bring six trial glasses near their measured densities. So fast a quench leaves more disorder than a real glass has, and the composition may really crystallise or unmix.", "cell": "Number 3 of 6. One cell's values scatter about the glass's.", "atoms_in_the_cell": {"Ge": 49, "Sb": 18, "Se": 33}, "structure": {"method": "A learned potential's quench, last relaxed in r²SCAN+rVV10 by our DFT code.", "cubic_cell_side_angstrom": 14.217, "positions_angstrom": {"Ge": [[0.68, 7.73, 5.22], [13.98, 13.81, 10.18], [2.45, 7.69, 11.06], [7.37, 5.97, 7.29], [7.1, 13.3, 11.26], [6.25, 10.09, 6.39], [3.32, 11.77, 0.76], [1.3, 1.22, 2.48], [8.07, 9.86, 9.77], [11.51, 11.49, 1.36], [5.84, 6.86, 9.14], [7.33, 0.14, 13.46], [5.22, 11.78, 11.72], [8.35, 2.91, 12.25], [6.76, 12.3, 7.38], [1.21, 10.58, 0.27], [2.17, 9.9, 10.1], [2.03, 13.9, 6.61], [8.67, 5.03, 11.12], [9.39, 7.24, 6.58], [1.34, 11.17, 12.06], [12.74, 6.95, 9.43], [5.35, 6.19, 13.04], [5.08, 0.71, 1.99], [0.86, 9.77, 8.0], [11.25, 5.22, 8.32], [13.18, 11.22, 6.92], [8.86, 4.56, 8.71], [4.59, 4.53, 4.32], [9.77, 0.27, 14.08], [0.83, 11.3, 3.93], [1.88, 3.36, 5.62], [0.03, 7.01, 11.51], [10.94, 1.61, 9.66], [7.02, 6.78, 11.34], [5.97, 9.23, 8.64], [5.75, 9.83, 13.1], [13.14, 2.01, 6.49], [8.43, 10.12, 5.28], [0.87, 0.44, 13.42], [13.89, 11.9, 1.68], [4.42, 10.83, 9.64], [7.5, 2.46, 5.56], [9.88, 9.03, 8.26], [6.92, 4.85, 5.07], [11.96, 4.7, 13.34], [6.96, 3.05, 0.12], [12.8, 8.03, 0.72], [6.24, 5.24, 0.98]], "Sb": [[6.58, 1.67, 10.52], [9.73, 0.06, 6.23], [10.89, 12.93, 3.6], [7.9, 2.4, 2.57], [3.95, 10.66, 4.91], [3.14, 13.09, 12.64], [4.91, 1.57, 13.57], [8.69, 12.4, 9.34], [10.94, 2.11, 12.41], [5.55, 10.48, 1.58], [8.27, 11.8, 3.31], [8.3, 5.31, 2.83], [3.64, 8.16, 13.41], [3.47, 5.63, 9.68], [10.56, 1.26, 2.25], [8.2, 8.94, 12.27], [8.47, 1.92, 8.34], [7.06, 13.79, 5.15]], "Se": [[4.1, 5.07, 2.04], [3.05, 13.42, 2.53], [11.95, 9.21, 9.45], [12.0, 5.89, 1.27], [13.51, 0.06, 1.33], [0.74, 8.57, 1.59], [10.68, 6.16, 11.77], [12.84, 8.64, 12.65], [10.0, 2.52, 5.39], [0.41, 7.28, 7.77], [10.25, 12.2, 13.68], [1.89, 2.34, 0.35], [4.02, 8.79, 3.14], [12.61, 3.32, 8.81], [1.52, 12.92, 8.86], [10.15, 10.9, 6.78], [0.23, 1.61, 11.3], [6.63, 13.15, 1.18], [1.33, 2.0, 7.52], [0.07, 4.94, 12.6], [3.71, 2.25, 4.52], [13.29, 9.72, 4.88], [10.87, 9.22, 1.5], [13.39, 12.1, 11.71], [13.96, 3.7, 4.75], [3.01, 5.44, 5.89], [4.62, 12.84, 8.29], [12.14, 13.97, 8.67], [4.2, 4.43, 11.86], [9.27, 8.11, 4.4], [14.1, 13.14, 5.4], [11.33, 5.91, 6.06], [2.68, 8.92, 6.47]]}}, "density": {"method": "The volume that VASP's r²SCAN+rVV10 gave after the learned potential's quench.", "known_error": "It was about 4% under the measured density in 32 chalcogenide glasses and films.", "g_per_cm3": 4.83}, "thermal_conductivity": {"method": "Calculated by the harmonic theory of Allen and Feldman, in r²SCAN+rVV10 without spin, by our plane-wave PAW DFT code. That relaxed the cell's atoms again at its volume, to 0.003 eV/Å, and found its force constants by perturbation theory, at 300 eV and Γ. They were interpolated to 4×4×4 wavevectors. The long-ranged forces of the Born charges are left out in this cell, where the filled and empty levels at that k-point, which may be a defect's, lie within 0.5 eV, and the levels there are smeared by 0.05 eV. A mode's diffusivity sums its couplings to the others by the heat flux, and we gave that sum's delta function a Gaussian's standard deviation of 0.43 meV, which is four spacings of the lower half of the modes. The modes have Bose–Einstein statistics, and the structure is frozen at every temperature. Anharmonicity, the long free paths of sound waves, any electrons' heat and a film's interfaces are left out.", "known_error": "It usually reads low, and it failed its check on changes. For about 35 chalcogenide glasses and films at room temperature, it gave a median of about 0.75 of the measured value, and 0.6 to 1.15 for eight in ten. Most bulk selenides read about 0.7, as did Ge₂Sb₂Te₅, the best-measured film, while one laboratory's films and two Te-rich glasses mostly read high. It followed the changes among bulk Ge–Ga–Se glasses, but among like tellurides it did worse than assuming none. Other temperatures are unchecked, and many such glasses soften or crystallise below 600 K.", "at_300_k_w_per_m_k": 0.173, "along_x_y_and_z_at_300_k_w_per_m_k": [0.173, 0.161, 0.186], "by_temperature_w_per_m_k": {"100 K": 0.155, "150 K": 0.165, "200 K": 0.17, "250 K": 0.172, "300 K": 0.173, "400 K": 0.175, "500 K": 0.175, "600 K": 0.176}}, "run_times": ["r²SCAN+rVV10 relaxation, perturbation theory and Allen–Feldman sums in our DFT code (100 atoms): 947 s on 16 vCPUs (AMD EPYC)."]}